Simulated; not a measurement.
{"formula": "NaTl2TmF6", "space_group": "C2/m", "property": "orbital make-up of the electronic states", "method": {"name": "r²SCAN, with Löwdin's projections of the states", "program": "our DFT code", "known_error": "In our tests on 61 crystals, our DFT code and VASP agreed within 0.05 eV on a centre and 1 point on a share nine times in ten, but another choice of orbitals often changes a share by 10 to 60% of itself, and typically moves a centre by 0.1 eV, or by 0.3 for an early metal's d and 0.7 for a metal's p."}, "notes": ["Our DFT code projects the states on free atoms' orbitals, made orthogonal by Löwdin's method, and our own script averages over energy, so counts and shares are approximate.", "A shell's centre is the mean energy of the middle 80% of its filled states, over all its element's atoms, and its marks are the means around their 10% and 90% points. Its count includes its share of the bonds, so a formally empty shell has one too.", "What a shell has below the lowest energy that is counted, as in the 2s bands of N, O and F, is left out, so its count can be short.", "Energies are from the valence-band top, and states are counted down to −12 eV, or −17 for Tl 6s. A shell may have gaps between its marks, so its centre is a mean and needn't be a level. Weight in a distant band can pull a mark far out, and the centre too.", "The shares of the highest filled and the lowest empty state are means over any states that are degenerate with them. Those within 0.3 eV can differ, since a flatter band nearby can outweigh that state.", "The rest of the states lies in shells that aren't named, such as most elements' outer s, or in no orbital, as between the atoms. Most metals' empty p shells aren't projected on, so their neighbours' counts and shares take in part of that weight.", "The d shell of Tm is wide enough to take in part of the neighbours' states, so its weight in the filled states can be too high.", "These states are calculated without spin–orbit coupling, which would split Tl 6p.", "The remaining notes are on the crystal's structure and ground state.", "Tm is calculated as trivalent, with its 4f electrons held in the core, so their moment and levels are left out. Its PAW file is pslibrary's, regenerated with an added f projector that was set by agreement with VASP.", "Tm's empty 4f level may really lie below the conduction band, and narrow the gap.", "The gap in r²SCAN is usually too narrow, unless a real 4f level lies inside it.", "With spin–orbit coupling a gap in r²SCAN is usually too narrow, so it needn't be nearer the real one than the gap without.", "The ground state's values with spin–orbit coupling are our DFT code's without it, plus the changes that VASP finds in r²SCAN, since our DFT code can't add it with our PAW files that hold 4f electrons in the core."], "caution": "The crystal's structure or ground state is in some doubt; see the notes after the results.", "values": {"filled_shells": {"Tl 6s": {"electrons_per_atom": 1.9, "centre_eV": -1.72, "lower_mark_eV": -3.8, "upper_mark_eV": -0.1}, "Tl 6p": {"electrons_per_atom": 0.4, "centre_eV": -2.46, "lower_mark_eV": -3.4, "upper_mark_eV": -1.5}, "Tm 5d": {"electrons_per_atom": 1.1, "centre_eV": -3.01, "lower_mark_eV": -3.8, "upper_mark_eV": -2.3}, "F 2p": {"electrons_per_atom": 5.6, "centre_eV": -2.07, "lower_mark_eV": -3.2, "upper_mark_eV": -1.3}}, "shares_within_0.3_eV_of_the_valence_band_top_percent": {"Tl 6s": 53, "F 2p": 46, "Tl 6p": 1, "the rest": 1}, "shares_within_0.3_eV_of_the_conduction_band_bottom_percent": {"Tl 6p": 80, "F 2p": 3, "Tm 5d": 3, "the rest": 13}, "shares_of_the_highest_filled_state_percent": {"F 2p": 53, "Tl 6s": 46, "the rest": 1}, "shares_of_the_lowest_empty_state_percent": {"Tl 6p": 81, "Tm 5d": 3, "F 2p": 2, "the rest": 14}}, "structure": {"cell": {"a": 10.698, "b": 6.167, "c": 6.212, "beta": 125.47}, "sites": [["Na", "2a", 0, 0, 0], ["Tl", "4i", 0.2498, 0, 0.7454], ["Tm", "2d", 0, 0.5, 0.5], ["F", "4i", 0.2584, 0, 0.2114], ["F", "8j", 0.026, 0.2571, 0.2857]], "relaxed_in": "r²SCAN", "starting_structure": "a calculated one from the Alexandria database"}, "ground_state": {"method": "r²SCAN", "program": "our DFT code", "energy_above_hull_meV_per_atom": 20, "magnetic_order_without_4f_moments": "none"}, "notes_on_the_results": {"notes": ["The remaining notes are on the crystal's structure and ground state.", "The crystal's relaxation began in space group P2_1/c with 20 atoms in the primitive cell, and ended within 0.03 Å of the higher symmetry of space group C2/m.", "The ground state's band edges weren't searched for again with spin–orbit coupling, so its gap with that may be too wide."]}, "run_times": {"this_property": ["Our DFT code, r²SCAN single point with density of states (10 atoms, 5×5×5 k-mesh, 11×11×11 k-mesh for the density of states): 42 s on 16 vCPUs (Intel Xeon)."]}}